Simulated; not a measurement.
{"formula": "Ni4Se3S", "space_group": "Pmn2_1", "property": "orbital make-up of the electronic states", "method": {"name": "r²SCAN, with Löwdin's projections of the states", "program": "our DFT code", "known_error": "In our tests on 61 crystals, our DFT code and VASP agreed within 0.05 eV on a centre and 1 point on a share nine times in ten, but another choice of orbitals often changes a share by 10 to 60% of itself, and typically moves a centre by 0.1 eV, or by 0.3 for an early metal's d and 0.7 for a metal's p."}, "notes": ["Our DFT code projects the states on free atoms' orbitals, made orthogonal by Löwdin's method, and our own script averages over energy, so counts and shares are approximate.", "A shell's centre is the mean energy of the middle 80% of its filled states, over all its element's atoms, and its marks are the means around their 10% and 90% points. Its count includes its share of the bonds, so a formally empty shell has one too.", "Energies are from the Fermi level, and states are counted down to −12 eV, or −17 for Se 4p and S 3p. A shell may have gaps between its marks, so its centre is a mean and needn't be a level. Weight in a distant band can pull a mark far out, and the centre too.", "Densities of states are of both spins, and are converged to about 5%, except beside narrow peaks and in dips. Those at the Fermi level are averaged over about 0.1 eV, so beside a steep edge they take in its tail.", "The rest of the states lies in shells that aren't named, such as most elements' outer s, or in no orbital, as between the atoms. Most metals' empty p shells aren't projected on, so their neighbours' counts and shares take in part of that weight.", "These states are calculated without spin–orbit coupling, which would split Se 4p."], "structure": {"cell": {"a": 7.012, "b": 6.232, "c": 6}, "sites": [["Ni", "2a", 0, 0.0877, 0], ["Ni", "2a", 0, 0.8368, 0.406], ["Ni", "4b", 0.1923, 0.701, 1.0006], ["Se", "2a", 0, 0.2012, 0.3635], ["Se", "4b", 0.2215, 0.3449, 0.8633], ["S", "2a", 0, 0.8348, 0.7645]], "relaxed_in": "r²SCAN", "starting_structure": "a calculated one from the Alexandria database"}, "values": {"filled_shells": {"Ni 3d": {"electrons_per_atom": 8.7, "centre_eV": -2.2, "lower_mark_eV": -4.3, "upper_mark_eV": -0.9}, "Se 4p": {"electrons_per_atom": 4.5, "centre_eV": -4.14, "lower_mark_eV": -6.3, "upper_mark_eV": -0.9}, "S 3p": {"electrons_per_atom": 4.5, "centre_eV": -5.1, "lower_mark_eV": -6.8, "upper_mark_eV": -1.5}}, "states_at_the_fermi_level_per_eV_per_atom": 0.68, "mean_states_per_eV_per_atom_in_ranges_from_the_fermi_level": {"−1.5 to 0 eV": 0.85, "−0.3 to 0 eV": 0.77, "0 to 0.3 eV": 0.65, "0 to 1.5 eV": 0.64}, "shares_at_the_fermi_level_percent": {"Ni 3d": 58, "Se 4p": 31, "S 3p": 5, "the rest": 6}, "states_at_the_fermi_level_per_eV_per_atom_of_its_element": {"Ni 3d": 0.79, "Se 4p": 0.57, "S 3p": 0.25}}, "ground_state": {"method": "r²SCAN", "program": "our DFT code", "energy_above_hull_meV_per_atom": 54, "magnetic_order": "none"}, "notes_on_the_results": {"notes": ["Within 1.5 eV of the Fermi level the density of states, per eV and atom and averaged over about 0.1 eV, is highest (1.81) at the lower end of that range. Within 1.5 eV of the Fermi level it is lowest (0.33) at the upper end of that range."]}, "run_times": {"this_property": ["Our DFT code, r²SCAN single point with density of states (16 atoms, 180 k-points, 1,210-point k-mesh for the density of states): 3.1 min on 16 vCPUs (Intel Xeon)."]}}